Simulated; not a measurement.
{"formula": "GaAs", "space_group": "F-43m", "property": "point defect", "of": {"defect": "interstitial As"}, "method": {"name": "r²SCAN supercell at one k-point, searched from several starting structures in PBEsol, corrected for its size, and set against HSE06's band edges, with the energies of the states that are stable or nearly so from a larger supercell of 128 atoms", "program": "VASP 6.6.1, with our DFT code for the band edges and the permittivity, and pydefect 0.10.1 for the correction", "known_error": "This sort of defect wasn't checked systematically, but donors' levels deeper than 0.1 eV were 0.4 eV from measured ones on average, and anion vacancies' 0.6 eV, and localised holes were up to 0.8 eV too deep; formation energies were 0.5 eV off for Schottky and Frenkel pairs, nearly all in halides, and a like calculation of neutral oxygen vacancies was 0.8 eV off; those tests had no larger supercell."}, "caution": "Some of these results are doubtful; see the notes after them.", "values": {"host_band_gap_eV": 1.35, "stable_charges": [2, 1, 0, -1], "transition_levels": [{"charges": "+2/+1", "above_valence_band_eV": 0.02, "below_conduction_band_eV": 1.33}, {"charges": "+1/0", "above_valence_band_eV": null, "below_conduction_band_eV": null}, {"charges": "0/-1", "above_valence_band_eV": 1.02, "below_conduction_band_eV": 0.33, "kind": "hole localised at the defect"}], "formation_energy_with_fermi_level_at_valence_band_top_eV": {"+3": 3.54, "+2": 3.47, "+1": 3.49, "0": 3.82, "-1": 4.84, "-2": 6.74, "-3": 8.1}, "formation_energy_with_fermi_level_in_mid_gap_eV": 3.82, "growth_for_these_energies": {"favours_the_defect": "most", "chemical_potentials_from_elements_at_0_K_eV": {"As": 0.0}, "in_equilibrium_with": ["elemental As"]}, "opposite_growth": {"chemical_potentials_from_elements_at_0_K_eV": {"As": -0.91}, "in_equilibrium_with": ["elemental Ga"], "adds_to_formation_energy_eV": 0.91}, "unpaired_electrons": {"+2": 1, "+1": 0, "0": 1, "-1": 0}}, "structure": {"cell": {"a": 5.666}, "sites": [["Ga", "4a", 0, 0, 0], ["As", "4c", 0.25, 0.25, 0.25]], "relaxed_in": "r²SCAN", "starting_structure": "a measured one from the Crystallography Open Database"}, "ground_state": {"method": "r²SCAN", "program": "our DFT code", "energy_above_hull_meV_per_atom": 0, "magnetic_order": "none"}, "notes_on_the_results": {"notes": ["Charges from +3 to −3 were calculated, in a supercell of 54 atoms whose images lie 12.0 Å apart. There, at one mean-value k-point, away from Γ, VASP relaxed 27 defect structures with PBEsol, and then, with r²SCAN, the best at each charge that the defect held. A relaxation stops, often at its first step in the second functional, once it is predicted to gain under 4 meV more in the first or 8 meV in the second, and that gain is counted. One that runs out of steps may have up to 50 meV left. The size correction (after Kumagai and Oba) uses a static permittivity of 13.6.", "Aligned by the mean electrostatic potential, HSE06's valence-band top lies 0.16 eV below r²SCAN's, and its conduction-band bottom 0.25 eV above r²SCAN's, whose gap is 0.94 eV with the supercell's settings. Unless it is said below, a deep level stays put while those edges move, so its depth changes by that edge's shift.", "With r²SCAN, VASP also relaxed the states that are stable or nearly so in a larger supercell, of 128 atoms whose images lie 16.0 Å apart, and corrected them likewise. That changed their energies by −0.10 eV at +3, +0.06 eV at +2, +0.07 eV at +1, +0.16 eV at 0, +0.22 eV at 0 with the hole trapped and +0.15 eV at −1. The results include those changes, while the structures, the relaxation that follows a capture and any other state's energy are the first cell's. Counting from the valence-band top, the first cell alone gave (+2/+1) at 0.01 eV; (+1/0) unsettled at 0.19 eV; (0/−1) at 1.09 eV. A still larger cell might move the formation energy by up to as much again, either way.", "The level (+1/0) isn't settled, since if the localised hole comes out too deep, it comes out too near the valence band. The crossing (+1/−1) doesn't depend on that, and lies 0.68 eV above the valence-band top. At the level (0/−1) the hole is localised on a pair of As that were 2.59 Å apart. Its energy is taken from the orbital that it empties, in the distorted cell with that orbital filled, since r²SCAN would spread it out, and moves with the valence-band top from r²SCAN to HSE06.", "At a charge of −1, it has 3 Ga at 2.29 to 2.55 Å and 2 As at 2.59 to 2.78 Å, and one As atom has moved 1.4 Å away from it. At a charge of +1, it has 3 As at 2.50 Å and 3 Ga at 2.58 Å. At a charge of +2, with one unpaired electron and 46% of the atoms' spin on one As, it has 3 As at 2.56 Å and 4 Ga at 2.60 to 3.07 Å. At a charge of 0 the defect has the localised hole. It is shared by two As, which close from 2.59 to 2.44 Å and hold 25% of its orbital each.", "At a charge of +3 it or the atoms near it can rearrange, but the best such structure that was found misses being stable by 0.07 eV where it comes nearest: it has 4 Ga at 2.64 to 2.71 Å and 6 As at 2.78 to 2.97 Å.", "The following capture's numbers are only for information, and aren't settled, since the carrier is loosely trapped, and in GaN such a one's emission came out 0.8 eV too low. At a charge of 0 the defect can capture an electron from the conduction-band bottom, which frees 0.33 eV. The atoms then move, by 2.2 amu^½ Å in mass-weighted distance, and give 0.18 eV to phonons, so the emission peaks at 0.15 eV. Of that relaxation, 0.05 eV is the correction for the cell's size, mostly for the ions' polarisation beyond it. The motion and its forces are only those within the cell. By the forces that set off that motion, the phonons' mean energy is 24 meV, and so the Huang–Rhys factor is 7.7. That makes the band 0.16 eV wide at half its height in the cold, and 0.24 eV at 300 K. The two states' parabolas cross 0.03 eV up, which is the classical barrier to capture without light. Any error in HSE06's gap passes into these energies.", "That near the valence-band top, and at so high a charge, (+2/+1) may not lie in the gap at all, given the error of the correction for the cell's size.", "These numbers aren't settled, and are only for information. Counted from the valence-band top, the runs put the level (+1/0) at 0.34 eV.", "The size correction reaches 1.6 eV in the first supercell, so the energy at a charge of +3 is less sure. The level (+2/+1) lies inside r²SCAN's own valence band, and would leave the gap if it moved with that edge to HSE06's. In GaN, two holes that spread as far over their neighbours as this one still came out about 0.2 eV too deep in the larger supercell. Each charge's spin was chosen in PBEsol, at a k-point that splits degenerate levels, so a higher one may be the true one. Only the nearest neighbours are listed, so longer bonds may be left out.", "The remaining notes are on the crystal's structure and ground state.", "At its size, the gap in r²SCAN is typically 20 to 40% too narrow, by our tests, and can be under half the real one."]}, "run_times": {"this_property": ["Our DFT code, r²SCAN single point (2 atoms, 6×6×6 k-mesh): 3 s on 4 vCPUs (AMD EPYC).", "Our DFT code, HSE06 single point with band energies (2 atoms, 7×7×7 k-mesh, bands at 1 k-point): 8 s on 16 vCPUs (AMD EPYC).", "Our DFT code, r²SCAN single point with band energies (2 atoms, 7×7×7 k-mesh, bands at 4 k-points): 4 s on 4 vCPUs (AMD EPYC).", "Our DFT code, r²SCAN DFPT Γ-point phonons, permittivity and Born charges with their ground state (2 atoms, 8×8×8 k-mesh, 8×8×8 k-mesh for the density and further k-points of its own for the field's response): 16 s on 4 vCPUs (Intel Xeon).", "pydefect, finite-size charge corrections, 42 runs: 2 to 3 s each on 4 vCPUs, summing to 89 s.", "Its runs, timed or not, include those on the perfect crystal, and any on an element, but not those behind its hull of competing phases."]}}